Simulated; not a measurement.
{"formula": "Cs3Na2CuAs2", "space_group": "P6_3/mmc", "property": "orbital make-up of the electronic states", "method": {"name": "r²SCAN+rVV10, with Löwdin's projections of the states", "program": "our DFT code", "known_error": "In our tests on 61 crystals, our DFT code and VASP agreed within 0.05 eV on a centre and 1 point on a share nine times in ten, but another choice of orbitals often changes a share by 10 to 60% of itself, and typically moves a centre by 0.1 eV, or by 0.3 for an early metal's d and 0.7 for a metal's p."}, "notes": ["Our DFT code projects the states on free atoms' orbitals, made orthogonal by Löwdin's method, and our own script averages over energy, so counts and shares are approximate.", "A shell's centre is the mean energy of the middle 80% of its filled states, over all its element's atoms, and its marks are the means around their 10% and 90% points. Its count includes its share of the bonds, so a formally empty shell has one too.", "Energies are from the valence-band top, and states are counted down to −12 eV, or −17 for Cs 5p, As 4s and As 4p. A shell may have gaps between its marks, so its centre is a mean and needn't be a level. Weight in a distant band can pull a mark far out, and the centre too.", "The shares of the highest filled and the lowest empty state are means over any states that are degenerate with them. Those within 0.3 eV can differ, since a flatter band nearby can outweigh that state.", "The empty d shell of Cs isn't projected on, so the other atoms' shares take in part of that weight.", "These states are calculated without spin–orbit coupling, which would split Cs 5p."], "caution": "Some of these results are doubtful; see the notes after them.", "structure": {"cell": {"a": 5.558, "c": 20.328}, "sites": [["Cs", "2c", "1/3", "2/3", 0.25], ["Cs", "4f", "1/3", "2/3", 0.0512], ["Na", "4e", 0, 0, 0.1524], ["Cu", "2d", "1/3", "2/3", 0.75], ["As", "4f", "1/3", "2/3", 0.6363]], "relaxed_in": "r²SCAN+rVV10", "starting_structure": "a calculated one, made by putting other elements into a structure from the Materials Project or the Crystallography Open Database and relaxing it with the learned potential PET-OMat"}, "values": {"filled_shells": {"Cs 5p": {"electrons_per_atom": 5.9, "centre_eV": -9.63, "lower_mark_eV": -10.4, "upper_mark_eV": -9.0}, "Cu 3d": {"electrons_per_atom": 9.8, "centre_eV": -2.04, "lower_mark_eV": -2.6, "upper_mark_eV": -1.1}, "As 4s": {"electrons_per_atom": 1.8, "centre_eV": -9.27, "lower_mark_eV": -10.4, "upper_mark_eV": -7.9}, "As 4p": {"electrons_per_atom": 4.7, "centre_eV": -1.08, "lower_mark_eV": -2.7, "upper_mark_eV": -0.2}}, "shares_within_0.3_eV_of_the_valence_band_top_percent": {"As 4p": 72, "Cu 3d": 18, "the rest": 10}, "shares_within_0.3_eV_of_the_conduction_band_bottom_percent": {"As 4s": 17, "As 4p": 7, "Cu 3d": 4, "the rest": 73}, "shares_of_the_highest_filled_state_percent": {"As 4p": 78, "Cu 3d": 17, "the rest": 6}, "shares_of_the_lowest_empty_state_percent": {"As 4s": 19, "Cu 3d": 5, "the rest": 76}}, "ground_state": {"method": "r²SCAN+rVV10", "program": "our DFT code", "energy_above_hull_meV_per_atom": 41, "magnetic_order": "none"}, "notes_on_the_results": {"notes": ["The highest energy at which Cs 5p holds most of the states is −8.99 eV, with no empty range between that and the next filled states.", "The rest of the states lies in shells that aren't named, such as most elements' outer s, or in no orbital, as between the atoms. At the conduction-band bottom it is so large that the named shells are a poor description. Most metals' empty p shells aren't projected on, so their neighbours' counts and shares take in part of that weight.", "The remaining notes are on the crystal's structure and ground state.", "At its size, the gap in r²SCAN+rVV10 is typically 20 to 40% too narrow, by our tests, and can be under half the real one."]}, "run_times": {"this_property": ["Our DFT code, r²SCAN+rVV10 single point with density of states (16 atoms, 108 k-points, 432-point k-mesh for the density of states): 31 s on 16 vCPUs (Intel Xeon)."]}}